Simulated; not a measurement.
{"formula": "CaLaAgSe2S", "space_group": "Cmcm", "property": "relaxed structure and formation energy", "method": {"name": "r²SCAN+rVV10", "program": "dft"}, "notes": ["A learned potential took the relaxation's first steps, and DFT finished it. No distortion of lower symmetry was looked for, except any that an order of spins or orbitals brings, so the crystal may be unstable against one.", "The hull is built from a list of measured and predicted phases of these elements, in the same method. Most of those were relaxed by a learned potential and then loosely by DFT, which in a few left the potential's cell as it was.", "In our tests the cohesive energies of 22 transition metals missed by 0.4 eV per atom on average, and a compound carries its elements' errors in proportion.", "Our list of phases has no other structure of this formula, so none was compared.", "r²SCAN+rVV10 puts Cu's and Ag's filled d levels too high, so such a compound's gap is typically 0.6 to 1.1 eV too narrow, and can close."], "structure": {"cell": {"a": 4.146, "b": 13.298, "c": 10.811}, "sites": [["Ag", "4c", 0, 0.4811, 0.25], ["Ca", "4c", 0, 0.7461, 0.25], ["La", "4a", 0, 0, 0], ["Se", "8f", 0, 0.3483, 0.072], ["S", "4c", 0, 0.0948, 0.25]], "relaxed_in": "r²SCAN+rVV10", "before_relaxation": {"source": "a calculated one from the Open Quantum Materials Database", "space_group": "Cmcm", "cell": {"a": 4.145, "b": 13.474, "c": 10.802}, "sites": [["Ag", "4c", 0, 0.4802, 0.25], ["Ca", "4c", 0, 0.7452, 0.25], ["La", "4a", 0, 0, 0], ["Se", "8f", 0, 0.3485, 0.0711], ["S", "4c", 0, 0.095, 0.25]]}}, "values": {"formation_energy_eV_per_atom": -1.754, "energy_above_hull_meV_per_atom": 96, "cohesive_energy_eV_per_atom": 4.77, "band_gap_eV": 1.8, "gap_is_direct": false, "least_direct_gap_eV": 2.07, "density_g_per_cm3": 5.31, "volume_Å3_per_atom": 24.84, "magnetic_order": "none", "dimensions_of_bonding": 3, "is_polar": false, "nearest_neighbours_Å": {"Ag–S": 2.57, "Ag–Se": 2.61, "Ca–S": 2.89, "La–S": 2.98}, "neighbours": {"Ag": "2 S at 2.57 Å, 2 Se at 2.61 Å and 4 La at 3.42 Å [AgS₂Se₂ tetrahedron, angles 95 to 113°]", "Ca": "2 S at 2.89 Å, 6 Se (4 at 3.14 and 2 at 3.70 Å) and 1 Ag at 3.52 Å", "La": "2 S at 2.98 Å, 4 Se at 3.00 Å and 4 Ag at 3.42 Å [LaS₂Se₄ octahedron]", "Se": "1 Ag at 2.61 Å, 2 La at 3.00 Å and 3 Ca (2 at 3.14 and 1 at 3.70 Å)", "S": "2 Ag at 2.57 Å (108° apart), 2 Ca at 2.89 Å and 2 La at 2.98 Å"}, "lowest_mixture_of_other_formulas": [{"formula": "La10Se19", "space_group": "P4_2/n", "share_of_atoms": 0.483, "formation_energy_eV_per_atom": -2.102, "structure_is_from": "the Materials Project"}, {"formula": "CaS", "space_group": "Fm-3m", "share_of_atoms": 0.333, "formation_energy_eV_per_atom": -2.485, "structure_is_from": "the Materials Project"}, {"formula": "Ag", "share_of_atoms": 0.133}, {"formula": "Ag2Se", "space_group": "P2_12_12_1", "share_of_atoms": 0.05, "formation_energy_eV_per_atom": -0.125, "structure_is_from": "the Materials Project"}], "energy_above_that_mixture_meV_per_atom": 96}, "notes_on_the_results": {"notes": ["Through its 2 Se and 2 S, Ag shares edges with 3 Ca and 4 La, and corners with 2 Ag (Ag–S–Ag 108°) and 4 Ca. Through its 6 Se and 2 S, Ca shares faces with 2 Ca, edges with 3 Ag, 4 Ca and 6 La, and corners with 4 Ag and 4 La. Through its 4 Se and 2 S, La shares edges with 4 Ag, 6 Ca and 2 La, and corners with 4 Ca and 2 La (La–S–La 130°).", "The formation energy is relative to fcc Ag, fcc Ca, double hcp La, trigonal Se and orthorhombic S₈.", "No moments survive from a start with parallel spins.", "The band gap is indirect, from Γ to the zone-boundary point k = (0, 1, 0). The least direct gap lies at a point near k = (0, 0.5, 0). Here k is in the reciprocal axes of the conventional cell."], "on_the_method": {"known_error": "On compounds with a large volume per atom in our tests, it missed measured formation enthalpies by 0.06 eV per atom and volumes by 1.7% on average. Its competing phases and elements may have used any of our builds. Put on one zero, their energies agreed within 0.13 meV per atom in nine of ten, but about one magnetic run in fifty ended in another state."}}, "run_times": {"relaxation_and_ground_state": ["The learned potential PET-MAD, first guess at the structure, which DFT may not use (12 atoms): 16 s on 4 vCPUs (AMD EPYC).", "r²SCAN+rVV10 single point, 2 runs (12 atoms): 17 s (48 k-points, spin-polarised) and 17 s (144 k-points) on 4 vCPUs (AMD EPYC).", "r²SCAN+rVV10 relaxation (12 atoms, 48 k-points, 6 steps): 12 s on 16 vCPUs (AMD EPYC).", "r²SCAN+rVV10 single point with band energies (12 atoms, 48 k-points, bands at 52 k-points): 10 s on 16 vCPUs (AMD EPYC).", "r²SCAN+rVV10 single point with band energies (12 atoms, 48 k-points, bands at 16 k-points): 18 s on 4 vCPUs (AMD EPYC).", "Together these used 10 vCPU-minutes."]}}